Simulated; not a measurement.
{"formula": "Sr4Nb3VO12", "space_group": "Im-3m", "property": "core-level binding energy in X-ray photoemission", "of": {"line": "Sr 3d5/2"}, "method": {"name": "r²SCAN+U (U = 1 eV on V) without the valence electrons' spin–orbit coupling, with a core electron lifted to the Fermi level on one atom in a supercell of 40 atoms, and the valence electrons relaxed (ΔSCF)", "program": "dft", "known_error": "We have set no line with a U against a measurement. Without one, r²SCAN's own energies in crystals with a gap were usually too high, by up to 1.3 eV for a 1s line and 3.8 for others."}, "notes": ["The spins were started in the crystal's antiferromagnetic order.", "The energies are the calculation's own, with no measured line to set their scale. In the supercell, the DFT code's search for a lower state of the electrons was off. Satellites, vibrations and surfaces are left out.", "The remaining notes are on the crystal's structure and ground state.", "r²SCAN+U can choose the wrong magnetic order, or give one to a crystal that really has none."], "caution": "Some of these results are doubtful; see the notes after them.", "structure": {"cell": {"a": 8.025}, "sites": [["Sr", "8c", 0.25, 0.25, 0.25], ["Nb", "6b", 0, 0.5, 0.5], ["V", "2a", 0, 0, 0], ["O", "12d", 0.25, 0, 0.5], ["O", "12e", 0.2548, 0, 0]], "relaxed_in": "r²SCAN+U (U = 1 eV on V)", "starting_structure": "a calculated one from the Alexandria database"}, "values": {"binding_energy_from_the_fermi_level_eV": 135.25, "counted_from": "the Fermi level"}, "ground_state": {"method": "r²SCAN+U", "program": "dft", "energy_above_hull_meV_per_atom": 0, "magnetic_order": "antiferromagnetic", "kind_of_order_is_decided_in_this_method": false}, "notes_on_the_results": {"notes": ["A magnetic oxide or halide that has no gap here may be a false metal, whose orbitals can rearrange throughout the supercell once the hole lowers the symmetry, and so make the hole too cheap. A cell of 80 atoms gives the same cost within 0.1 eV, which shows no sign of such a rearrangement. It doesn't tell whether the real crystal has a gap.", "The remaining notes are on the crystal's structure and ground state.", "The magnetic order is undecided, since the lowest states are too close to rank with confidence.", "The V ions lie on a symmetry axis and, by a rough count from the net moment, may have their d level partly filled. Uniform strains that split it led to no clearly lower state, but no run started from a Jahn–Teller distortion that alternates from ion to ion. So r²SCAN+U could have missed a gap that needs such a distortion, or an order of the orbitals or charges.", "The crystal comes out as a metal with its U, which suits insulators: a U favours moments, and an order of charges or orbitals that would open a gap can be missed."]}, "run_times": {"this_property": ["r²SCAN+U single point (40 atoms, 54 k-points, spin-polarised): 20 s on 16 vCPUs (Intel Xeon).", "r²SCAN+U ΔSCF core-level binding energy from a ground state and a core-hole run, 2 runs (spin-polarised): 3.2 min (40 atoms, 54 k-points) and 6.7 min (80 atoms, 3×3×3 k-mesh) on 16 vCPUs (Intel Xeon).", "r²SCAN single point (40 atoms, 54 k-points, spin-polarised): 27 s on 16 vCPUs (Intel Xeon).", "r²SCAN ΔSCF core-level binding energy from a ground state and a core-hole run (40 atoms, 54 k-points, spin-polarised): 2.6 min on 16 vCPUs (Intel Xeon).", "Together these used 3.5 vCPU-hours."]}}